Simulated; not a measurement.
{"formula": "Ba4As2O", "space_group": "I4/mmm", "property": "Seebeck coefficient against doping and temperature", "of": {"carriers": "holes"}, "method": {"name": "Boltzmann equation at a constant relaxation time, on HSE06's bands with spin–orbit coupling, as our own script fitted them to its levels and r²SCAN's", "program": "The DFT code and BoltzTraP2 26.3.1", "known_error": "In our tests on 16 doped crystals with gaps under 1 eV in r²SCAN, it missed 66 measured coefficients by 20 μV/K in the median, and nine in ten by under 70. Our checks add no k-points between the lines that a note describes, so a value can occasionally be off by several times what they show, above all where many bands cross near an edge, as in a supercell."}, "notes": ["Each mass is that of one parabolic band with as many holes and the same conductivity or Seebeck coefficient.", "The values without an axis are for grains of all orientations side by side.", "While one sign of carrier conducts, the coefficient depends on how the relaxation time changes with energy, and not on its length. The second set of values has scattering in proportion to the density of states, which in doped crystals missed measurements by more, nearly always falling short, and sometimes had the wrong sign.", "Doping only moves the Fermi level in the static crystal's bands, which is crude at 10²¹ per cm³. Phonon drag and polarons are left out, and whether the crystal can be so doped or so heated isn't calculated."], "caution": "Some of these results are doubtful; see the notes after them.", "structure": {"cell": {"a": 5.135, "c": 17.232}, "sites": [["Ba", "4c", 0, 0.5, 0], ["Ba", "4e", 0, 0, 0.1751], ["As", "4e", 0, 0, 0.3641], ["O", "2a", 0, 0, 0]], "relaxed_in": "r²SCAN+rVV10", "starting_structure": "a calculated one from the Materials Project"}, "values": {"net_doping_per_cm3": [1e+18, 1e+19, 1e+20, 1e+21], "seebeck_coefficient_microvolt_per_K": {"300 K": [395, 207, 80, 55], "600 K": [526, 332, 174, 101], "900 K": [629, 438, 259, 138]}, "seebeck_coefficient_with_scattering_by_density_of_states_microvolt_per_K": {"300 K": [336, 149, 15, -23], "600 K": [434, 239, 65, -25], "900 K": [500, 315, 129, 1]}, "seebeck_coefficient_by_axis_microvolt_per_K": {"a": {"300 K": [395, 208, 81, 52], "600 K": [526, 332, 174, 97], "900 K": [627, 436, 257, 135]}, "c": {"300 K": [393, 203, 63, 88], "600 K": [523, 331, 181, 140], "900 K": [647, 460, 287, 173]}}, "conductivity_over_relaxation_time_1e18_per_ohm_m_s": {"300 K": [0.072, 0.69, 5.2, 21], "600 K": [0.05, 0.49, 3.9, 20], "900 K": [0.033, 0.32, 2.9, 18]}, "conductivity_over_relaxation_time_by_axis_1e18_per_ohm_m_s": {"a": {"300 K": [0.1, 0.96, 7.4, 29], "600 K": [0.07, 0.68, 5.5, 27], "900 K": [0.045, 0.45, 4.0, 25]}, "c": {"300 K": [0.015, 0.15, 1.0, 4.7], "600 K": [0.01, 0.1, 0.77, 4.8], "900 K": [0.007, 0.069, 0.62, 4.7]}}, "undoped_seebeck_coefficient_microvolt_per_K": {"600 K": -273, "900 K": -282}, "undoped_seebeck_coefficient_with_scattering_by_density_of_states_microvolt_per_K": {"600 K": -596, "900 K": -512}, "undoped_seebeck_coefficient_by_axis_microvolt_per_K": {"a": {"600 K": -239, "900 K": -264}, "c": {"600 K": -566, "900 K": -436}}, "undoped_conductivity_over_relaxation_time_1e18_per_ohm_m_s": {"600 K": 5.2e-05, "900 K": 0.004}, "undoped_conductivity_over_relaxation_time_by_axis_1e18_per_ohm_m_s": {"a": {"600 K": 7e-05, "900 K": 0.0053}, "c": {"600 K": 1.6e-05, "900 K": 0.0013}}, "undoped_carriers_of_each_sign_per_cm3": {"600 K": 370000000000000.0, "900 K": 3.6e+16}, "fermi_level_below_the_valence_band_top_eV": {"300 K": [-0.05, 0.01, 0.13, 0.29], "600 K": [-0.18, -0.06, 0.08, 0.27], "900 K": [-0.36, -0.18, 0.01, 0.24]}, "conductivity_mass_in_electron_masses": {"300 K": [0.39, 0.41, 0.54, 1.3], "600 K": [0.56, 0.58, 0.72, 1.4], "900 K": [0.87, 0.88, 0.99, 1.5]}, "seebeck_mass_in_electron_masses": {"300 K": [0.46, 0.47, 0.6, 1.9], "600 K": [0.64, 0.66, 0.83, 1.8], "900 K": [0.99, 1.0, 1.1, 1.8]}, "highest_power_factor_over_relaxation_time_1e10_W_per_m_K2_s": {"300 K": 6.3, "600 K": 20, "900 K": 35}, "doping_at_that_power_factor_per_cm3": {"300 K": 1e+21, "600 K": 1e+21, "900 K": 1e+21}, "seebeck_coefficient_at_that_power_factor_microvolt_per_K": {"300 K": 56, "600 K": 101, "900 K": 138}, "with_a_coefficient_of_at_least_100_microvolt_per_K": {"highest_power_factor_over_relaxation_time_1e10_W_per_m_K2_s": {"300 K": 3.4}, "doping_at_that_power_factor_per_cm3": {"300 K": 4e+19}, "seebeck_coefficient_at_that_power_factor_microvolt_per_K": {"300 K": 118}}, "gap_of_these_bands_eV": 1.13}, "ground_state": {"method": "r²SCAN+rVV10", "program": "dft", "energy_above_hull_meV_per_atom": 0, "magnetic_order": "none"}, "notes_on_the_results": {"notes": ["The bands are r²SCAN's, corrected by a fit to HSE06's own levels at 45 k-points. Near the edges the fit misses a point that is left out of it by about 4 meV, on average.", "The bands have a gap of 1.13 eV, against a gap of 0.88 eV in r²SCAN with spin–orbit coupling.", "Within 0.3 eV of their top, the valence bands have maxima at the zone-boundary point k = (0, 0, 1) (one valley), at Γ (one valley, 0.20 eV lower) and at the zone-boundary point k = (0, 0, 1) (one valley, 0.20 eV lower). Here k is in the reciprocal axes of the conventional cell. Valleys with a barrier of under 15 meV between them count as one. Where two bands cross, the interpolation can make the crossing look like a valley.", "The sums count the calculated bands' states within 1.2 eV of the band edges, with BoltzTraP2's limit on the Fermi function's argument (fd._FD_XMAX) set to 60. For the second set, our script finds the mean squared velocity at each energy in bins of 0.005 meV, on up to eight randomly shifted k-meshes.", "BoltzTraP2 interpolated the bands from 192 k-points that symmetry leaves distinct, and misses further points near the edges by about 4 meV. The crystal's lattice planes lie up to 8.6 Å apart, so each k-point near a band edge was put on a line of 16 across the zone, at right angles to those planes. As a check, the sums were repeated with lines of half as many, and with a Fourier series that is smoother from one line to the next, each time with other random shifts. That changes the given tables of Seebeck coefficients and conductivities by 2% or less, with a coefficient's size taken as at least 86 μV/K and at most 500.", "At 900 K and light doping, the undoped crystal's own electrons and holes shrink the second set's values. Those values then hang on the gap.", "The undoped values hang on the gap, and the coefficient above all on the assumption that electrons and holes have the same relaxation time. At 600 and 900 K they hold only for a perfect crystal, since a real one's defects can outnumber so few carriers. At 300 K so few carriers cross the gap that they aren't given.", "The highest power factor is sought among the dopings of 10¹⁷ to 10²¹ per cm³ that give the coefficient the carriers' own sign, and leave the Fermi level within 0.5 eV of the gap. At 600 and 900 K it is still rising at one of those limits. At 300 K its coefficient is under 100 μV/K in size, so the carriers' own conduction of heat would leave a poor thermoelectric.", "The remaining notes are on the crystal's structure and ground state.", "At its size, the gap in r²SCAN+rVV10 is typically 20 to 40% too narrow, by our tests, and can be under half the real one."]}, "run_times": {"this_property": ["r²SCAN single point, 2 runs (7 atoms): 7 s (75 k-points) and 12 s (200 k-points) on 4 vCPUs (AMD EPYC).", "r²SCAN single point with band energies, 2 runs (7 atoms, 100 k-points): 8 s (bands at 3 k-points) and 15 s (bands at 60 k-points) on 4 vCPUs (AMD EPYC).", "r²SCAN+SOC single point with band energies, 4 runs (7 atoms, 100 k-points): from 10 s (bands at 19 k-points) to 18 s (bands at 138 k-points) on 16 vCPUs (AMD EPYC), summing to 58 s.", "r²SCAN+SOC single point with band energies (7 atoms, 100 k-points, bands at 6 k-points): 23 s on 4 vCPUs (AMD EPYC).", "Gaussian-process model of a hybrid's correction to the bands, 3 runs: 1 to 2 s each on 4 vCPUs (AMD EPYC), summing to 5 s.", "HSE06+SOC single point with band energies, 2 runs (7 atoms, 25 k-points, light settings): 71 s (bands at 17 k-points) and 2.0 min (bands at 22 k-points) on 16 vCPUs (AMD EPYC).", "BoltzTraP2, band interpolation and Boltzmann transport, 3 runs (7 atoms, 11 bands): from 18 s (192 irreducible k-points) to 22 s (127 irreducible k-points) on 4 vCPUs (Intel Xeon), summing to 59 s.", "BoltzTraP2, band interpolation and search for valleys (7 atoms, 11 bands, 60 irreducible k-points): 3 s on 4 vCPUs (Intel Xeon).", "Together these used 75 vCPU-minutes."]}}